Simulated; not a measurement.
{"formula": "BiPtSbO6", "space_group": "P-31c", "property": "Seebeck coefficient against doping and temperature", "of": {"carriers": "holes"}, "method": {"name": "Boltzmann equation at a constant relaxation time, on r²SCAN's bands with spin–orbit coupling", "program": "The DFT code and BoltzTraP2 26.3.1", "known_error": "In our only tests with gaps over 1 eV in r²SCAN, on three oxides and TiCoSb, whose gaps reach 2.2 eV, it fell short of all 14 measured coefficients, typically by a third. Our checks add no k-points between the lines that a note describes, so a value can occasionally be off by several times what they show, above all where many bands cross near an edge, as in a supercell."}, "notes": ["Each mass is that of one parabolic band with as many holes and the same conductivity or Seebeck coefficient.", "The values without an axis are for grains of all orientations side by side.", "While one sign of carrier conducts, the coefficient depends on how the relaxation time changes with energy, and not on its length. The second set of values has scattering in proportion to the density of states, which in doped crystals missed measurements by more, nearly always falling short, and sometimes had the wrong sign.", "The highest power factor is sought among the dopings of 10¹⁷ to 10²¹ per cm³ that give the coefficient the carriers' own sign, and leave the Fermi level within 0.5 eV of the gap.", "Doping only moves the Fermi level in the static crystal's bands, which is crude at 10²¹ per cm³. Phonon drag and polarons are left out, and whether the crystal can be so doped or so heated isn't calculated.", "The remaining notes are on the crystal's structure and ground state.", "In our tests on compounds of Rh, Ir, Pd, Pt or Au with oxygen or a halogen, the gap in r²SCAN was typically 30 to 50% narrower than HSE06's, which may itself be too wide.", "With spin–orbit coupling a gap in r²SCAN is usually too narrow, so it needn't be nearer the real one than the gap without."], "structure": {"cell": {"a": 5.282, "c": 9.945}, "sites": [["Bi", "2b", 0, 0, 0], ["Pt", "2c", "1/3", "2/3", 0.25], ["Sb", "2d", "2/3", "1/3", 0.25], ["O", "12i", 0.0019, 0.3643, 0.6407]], "relaxed_in": "r²SCAN", "starting_structure": "a calculated one from the Alexandria database"}, "values": {"net_doping_per_cm3": [1e+18, 1e+19, 1e+20, 1e+21], "seebeck_coefficient_microvolt_per_K": {"300 K": [675, 477, 282, 99], "600 K": [738, 539, 341, 144], "900 K": [768, 571, 373, 175]}, "seebeck_coefficient_with_scattering_by_density_of_states_microvolt_per_K": {"300 K": [617, 420, 229, 77], "600 K": [708, 509, 313, 128], "900 K": [746, 551, 353, 159]}, "seebeck_coefficient_by_axis_microvolt_per_K": {"a": {"300 K": [692, 494, 299, 115], "600 K": [758, 560, 362, 164], "900 K": [787, 591, 392, 194]}, "c": {"300 K": [659, 461, 266, 80], "600 K": [711, 512, 314, 110], "900 K": [735, 539, 340, 138]}}, "conductivity_over_relaxation_time_1e18_per_ohm_m_s": {"300 K": [0.013, 0.13, 1.3, 12], "600 K": [0.011, 0.11, 1.1, 9.5], "900 K": [0.0088, 0.088, 0.87, 7.9]}, "conductivity_over_relaxation_time_by_axis_1e18_per_ohm_m_s": {"a": {"300 K": [0.0099, 0.099, 0.99, 9.8], "600 K": [0.0092, 0.092, 0.92, 8.8], "900 K": [0.0083, 0.082, 0.82, 7.8]}, "c": {"300 K": [0.021, 0.21, 2.0, 16], "600 K": [0.014, 0.14, 1.4, 11], "900 K": [0.01, 0.099, 0.98, 8.0]}}, "undoped_seebeck_coefficient_microvolt_per_K": {"900 K": -400}, "undoped_seebeck_coefficient_with_scattering_by_density_of_states_microvolt_per_K": {"900 K": -572}, "undoped_seebeck_coefficient_by_axis_microvolt_per_K": {"a": {"900 K": -307}, "c": {"900 K": -514}}, "undoped_conductivity_over_relaxation_time_1e18_per_ohm_m_s": {"900 K": 0.00062}, "undoped_conductivity_over_relaxation_time_by_axis_1e18_per_ohm_m_s": {"a": {"900 K": 0.00051}, "c": {"900 K": 0.00083}}, "undoped_carriers_of_each_sign_per_cm3": {"900 K": 2.2e+16}, "fermi_level_below_the_valence_band_top_eV": {"300 K": [-0.14, -0.08, -0.01, 0.07], "600 K": [-0.33, -0.21, -0.09, 0.05], "900 K": [-0.55, -0.37, -0.19, 0.01]}, "conductivity_mass_in_electron_masses": {"300 K": [2.1, 2.1, 2.1, 2.4], "600 K": [2.6, 2.6, 2.6, 3.0], "900 K": [3.2, 3.2, 3.2, 3.6]}, "seebeck_mass_in_electron_masses": {"300 K": [4.1, 4.1, 4.1, 3.6], "600 K": [3.3, 3.3, 3.3, 2.9], "900 K": [2.8, 2.8, 2.8, 2.6]}, "highest_power_factor_over_relaxation_time_1e10_W_per_m_K2_s": {"300 K": 15, "600 K": 21, "900 K": 24}, "doping_at_that_power_factor_per_cm3": {"300 K": 4e+20, "600 K": 6e+20, "900 K": 8e+20}, "seebeck_coefficient_at_that_power_factor_microvolt_per_K": {"300 K": 165, "600 K": 186, "900 K": 191}, "gap_of_these_bands_eV": 1.65}, "ground_state": {"method": "r²SCAN", "program": "dft", "energy_above_hull_meV_per_atom": 7, "magnetic_order": "none"}, "notes_on_the_results": {"notes": ["The bands have a gap of 1.65 eV, against a gap of 1.82 eV without spin–orbit coupling.", "Within 0.3 eV of their top, the valence bands have maxima at a point near k = (0.67, −0.33, 0.25) (2 valleys). Here k is in the reciprocal axes of the conventional cell. Valleys with a barrier of under 15 meV between them count as one. Where two bands cross, the interpolation can make the crossing look like a valley.", "The sums count the calculated bands' states within 1.2 eV of the band edges, with BoltzTraP2's limit on the Fermi function's argument (fd._FD_XMAX) set to 60. For the second set, our script finds the mean squared velocity at each energy in bins of 0.005 meV, on up to eight randomly shifted k-meshes.", "BoltzTraP2 interpolated the bands from 262 k-points that symmetry leaves distinct, and misses further points near the edges by about 1 meV. The crystal's lattice planes lie up to 9.9 Å apart, so each k-point near a band edge was put on a line of 16 across the zone, at right angles to those planes. As a check, the sums were repeated with lines of half as many, and with a Fourier series that is smoother from one line to the next, each time with other random shifts. That changes the given tables of Seebeck coefficients and conductivities by 1% or less, with a coefficient's size taken as at least 86 μV/K and at most 500.", "The undoped values hang on the gap, and the coefficient above all on the assumption that electrons and holes have the same relaxation time. At 900 K they hold only for a perfect crystal, since a real one's defects can outnumber so few carriers. At 300 and 600 K so few carriers cross the gap that they aren't given."]}, "run_times": {"this_property": ["r²SCAN+SOC single point with band energies, 2 runs (18 atoms, 48 k-points): 17 s (bands at 28 k-points) and 40 s (bands at 109 k-points) on 16 vCPUs (AMD EPYC).", "r²SCAN+SOC single point with band energies (18 atoms, 48 k-points, bands at 159 k-points): 62 s on 16 vCPUs (Intel Xeon).", "BoltzTraP2, band interpolation and Boltzmann transport, 3 runs (18 atoms, 11 bands): from 10 s (134 irreducible k-points) to 12 s (262 irreducible k-points) on 4 vCPUs (AMD EPYC), summing to 34 s.", "BoltzTraP2, band interpolation and search for valleys (18 atoms, 11 bands, 109 irreducible k-points): 2 s on 4 vCPUs (AMD EPYC).", "Together these used 34 vCPU-minutes."]}}